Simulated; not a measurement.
{"formula": "Mg3Ni20P6", "space_group": "Fm-3m", "property": "phonon spectrum", "method": {"name": "harmonic phonons by finite displacements in r²SCAN", "program": "The DFT code for the forces and phonopy 4.13 for the interpolation, with our own scripts for the force constants and sums", "known_error": "In our tests on crystals that r²SCAN makes metals without moments, the entropy at 298 K was typically 2% from the measured one and at worst 13% too low (13 crystals), the highest optical frequency at Γ, without any longitudinal shift, typically 4% and at worst 14% (14), and the zone's boundary wasn't tested."}, "notes": ["The force constants are from frozen waves at 3 distinct wavevectors, on a superlattice that is at least 15 Å across.", "The electrons are smeared by 0.15 eV, which weakens any anomaly that comes from the Fermi surface.", "The sums over the modes are given whether or not the crystal survives to each temperature, and leave out anharmonicity, thermal expansion and the electrons' part.", "The k-points can move a metal's low modes far: in our tests a denser mesh raised one by half in one metal, and made a large imaginary one real in another.", "An instability that the Fermi surface causes between the calculated wavevectors could be missed, as could a weak one to a uniform strain.", "The Debye temperature is that of a Debye spectrum with the same mean frequency, and can lie far from the usual one, which rests on the sound waves.", "The dispersion's lines are in the reciprocal axes of the conventional cell, and run from Γ up to the wave that doubles the primitive cell. A point with * is interpolated, which is least sure for the lowest branches, and can make a real mode imaginary."], "caution": "Some of these results are doubtful; see the notes after them.", "structure": {"cell": {"a": 10.997}, "sites": [["Mg", "4a", 0, 0, 0], ["Mg", "8c", 0.25, 0.25, 0.25], ["Ni", "32f", 0.3843, 0.3843, 0.3843], ["Ni", "48h", 0, 0.175, 0.175], ["P", "24e", 0.2639, 0, 0]], "relaxed_in": "r²SCAN", "starting_structure": "a calculated one from the Materials Project"}, "values": {"has_imaginary_modes": false, "highest_frequency_cm-1": 460, "optical_frequencies_at_gamma_cm-1": [91, 91, 91, 92, 92, 110, 113, 113, 113, 114, 114, 114, 122, 122, 122, 140, 140, 140, 141, 141, 141, 149, 149, 149, 158, 158, 172, 172, 172, 172, 181, 181, 196, 196, 196, 203, 203, 203, 216, 223, 224, 224, 224, 234, 234, 234, 246, 246, 246, 262, 262, 262, 262, 262, 262, 264, 264, 264, 265, 265, 271, 271, 271, 275, 280, 280, 379, 379, 385, 385, 385, 402, 438, 438, 438, 442, 442, 442, 448, 448, 448, 460, 460, 460], "frequencies_at_zone_boundary_cm-1": {"L": [70, 70, 71, 71, 93, 96, 96, 102, 102, 102, 111, 112, 112, 114, 115, 122, 122, 132, 132, 134, 146, 146, 147, 150, 151, 156, 156, 171, 171, 176, 179, 179, 182, 182, 185, 185, 185, 186, 206, 207, 207, 207, 212, 224, 224, 225, 232, 232, 236, 236, 238, 252, 252, 254, 254, 255, 260, 260, 262, 262, 266, 266, 267, 269, 276, 276, 278, 278, 286, 381, 381, 382, 382, 384, 408, 433, 437, 437, 443, 443, 446, 450, 450, 454, 454, 458, 460], "X": [75, 82, 82, 82, 82, 92, 92, 92, 100, 102, 108, 110, 110, 113, 121, 121, 123, 126, 126, 140, 148, 148, 154, 158, 164, 164, 168, 168, 175, 176, 178, 178, 181, 185, 186, 187, 191, 191, 191, 204, 204, 207, 224, 224, 226, 226, 226, 229, 230, 232, 243, 243, 243, 248, 248, 252, 257, 262, 262, 262, 262, 264, 268, 274, 277, 282, 282, 282, 285, 375, 382, 384, 384, 384, 410, 434, 434, 438, 440, 445, 445, 451, 451, 451, 451, 455, 459]}, "dispersion_cm-1": {"(ζ, 0, 0)": {"ζ = 0": [0, 0, 0, 91, 91, 91, 92, 92, 110, 113, 113, 113, 114, 114, 114, 122, 122, 122, 140, 140, 140, 141, 141, 141, 149, 149, 149, 158, 158, 172, 172, 172, 172, 181, 181, 196, 196, 196, 203, 203, 203, 216, 223, 224, 224, 224, 234, 234, 234, 246, 246, 246, 262, 262, 262, 262, 262, 262, 264, 264, 264, 265, 265, 271, 271, 271, 275, 280, 280, 379, 379, 385, 385, 385, 402, 438, 438, 438, 442, 442, 442, 448, 448, 448, 460, 460, 460], "ζ = 1/2*": [46, 46, 81, 86, 89, 89, 93, 98, 106, 106, 109, 109, 111, 112, 122, 122, 122, 123, 135, 135, 140, 144, 144, 149, 156, 157, 161, 161, 163, 173, 173, 174, 175, 183, 184, 190, 190, 194, 196, 208, 208, 212, 223, 223, 226, 227, 231, 231, 233, 244, 244, 247, 252, 253, 253, 258, 260, 262, 262, 263, 263, 263, 268, 269, 274, 278, 278, 282, 282, 377, 382, 383, 385, 385, 406, 436, 436, 438, 442, 444, 444, 448, 448, 454, 457, 457, 458], "ζ = 1": [75, 82, 82, 82, 82, 92, 92, 92, 100, 102, 108, 110, 110, 113, 121, 121, 123, 126, 126, 140, 148, 148, 154, 158, 164, 164, 168, 168, 175, 176, 178, 178, 181, 185, 186, 187, 191, 191, 191, 204, 204, 207, 224, 224, 226, 226, 226, 229, 230, 232, 243, 243, 243, 248, 248, 252, 257, 262, 262, 262, 262, 264, 268, 274, 277, 282, 282, 282, 285, 375, 382, 384, 384, 384, 410, 434, 434, 438, 440, 445, 445, 451, 451, 451, 451, 455, 459]}, "(ζ, ζ, 0)": {"ζ = 0": [0, 0, 0, 91, 91, 91, 92, 92, 110, 113, 113, 113, 114, 114, 114, 122, 122, 122, 140, 140, 140, 141, 141, 141, 149, 149, 149, 158, 158, 172, 172, 172, 172, 181, 181, 196, 196, 196, 203, 203, 203, 216, 223, 224, 224, 224, 234, 234, 234, 246, 246, 246, 262, 262, 262, 262, 262, 262, 264, 264, 264, 265, 265, 271, 271, 271, 275, 280, 280, 379, 379, 385, 385, 385, 402, 438, 438, 438, 442, 442, 442, 448, 448, 448, 460, 460, 460], "ζ = 1/2*": [63, 64, 79, 86, 87, 96, 97, 98, 103, 103, 108, 110, 111, 113, 121, 122, 123, 124, 131, 141, 141, 144, 146, 152, 155, 160, 164, 164, 168, 171, 175, 178, 182, 183, 184, 185, 190, 190, 206, 206, 207, 207, 223, 224, 225, 225, 230, 232, 235, 235, 243, 244, 245, 251, 254, 259, 259, 260, 262, 262, 265, 268, 269, 270, 275, 278, 279, 280, 285, 378, 380, 382, 384, 384, 408, 435, 436, 437, 443, 444, 445, 449, 450, 453, 455, 456, 460], "ζ = 1": [75, 82, 82, 82, 82, 92, 92, 92, 100, 102, 108, 110, 110, 113, 121, 121, 123, 126, 126, 140, 148, 148, 154, 158, 164, 164, 168, 168, 175, 176, 178, 178, 181, 185, 186, 187, 191, 191, 191, 204, 204, 207, 224, 224, 226, 226, 226, 229, 230, 232, 243, 243, 243, 248, 248, 252, 257, 262, 262, 262, 262, 264, 268, 274, 277, 282, 282, 282, 285, 375, 382, 384, 384, 384, 410, 434, 434, 438, 440, 445, 445, 451, 451, 451, 451, 455, 459]}, "(ζ, ζ, ζ)": {"ζ = 0": [0, 0, 0, 91, 91, 91, 92, 92, 110, 113, 113, 113, 114, 114, 114, 122, 122, 122, 140, 140, 140, 141, 141, 141, 149, 149, 149, 158, 158, 172, 172, 172, 172, 181, 181, 196, 196, 196, 203, 203, 203, 216, 223, 224, 224, 224, 234, 234, 234, 246, 246, 246, 262, 262, 262, 262, 262, 262, 264, 264, 264, 265, 265, 271, 271, 271, 275, 280, 280, 379, 379, 385, 385, 385, 402, 438, 438, 438, 442, 442, 442, 448, 448, 448, 460, 460, 460], "ζ = 1/4*": [41, 41, 76, 84, 84, 92, 95, 95, 107, 107, 110, 112, 113, 113, 118, 119, 122, 122, 137, 137, 140, 143, 143, 144, 155, 156, 156, 162, 162, 171, 172, 172, 179, 183, 183, 190, 192, 192, 206, 206, 206, 211, 223, 223, 225, 226, 233, 233, 235, 239, 248, 248, 248, 257, 257, 260, 262, 262, 263, 263, 264, 267, 267, 270, 274, 274, 278, 278, 282, 380, 380, 384, 384, 384, 405, 435, 437, 437, 443, 443, 444, 449, 449, 452, 457, 457, 460], "ζ = 1/2": [70, 70, 71, 71, 93, 96, 96, 102, 102, 102, 111, 112, 112, 114, 115, 122, 122, 132, 132, 134, 146, 146, 147, 150, 151, 156, 156, 171, 171, 176, 179, 179, 182, 182, 185, 185, 185, 186, 206, 207, 207, 207, 212, 224, 224, 225, 232, 232, 236, 236, 238, 252, 252, 254, 254, 255, 260, 260, 262, 262, 266, 266, 267, 269, 276, 276, 278, 278, 286, 381, 381, 382, 382, 384, 408, 433, 437, 437, 443, 443, 446, 450, 450, 454, 454, 458, 460]}}, "density_of_states": {"bin_width_cm-1": 25, "percent_of_modes": [0, 0, 2, 8, 11, 6, 9, 8, 8, 10, 13, 5, 0, 0, 0, 6, 1, 9, 5]}, "mean_frequency_cm-1": 235, "mean_frequency_by_element_cm-1": {"Mg": 238, "Ni": 193, "P": 374}, "debye_temperature_of_the_mean_frequency_K": 451, "widest_gap_cm-1": 89, "branch_groups": [{"branches": 69, "range_cm-1": [0, 286], "kinetic_energy_percent": {"Ni": 82, "Mg": 13}}, {"branches": 5, "range_cm-1": [375, 385], "kinetic_energy_percent": {"P": 72, "Ni": 27}}, {"branches": 1, "range_cm-1": [402, 410], "kinetic_energy_percent": {"P": 83, "Ni": 15}}, {"branches": 12, "range_cm-1": [433, 460], "kinetic_energy_percent": {"P": 82, "Ni": 18}}], "zero_point_energy_meV_per_atom": 43.7, "vibrational_free_energy_meV_per_atom": {"50 K": 43, "100 K": 41, "200 K": 28, "298 K": 5, "600 K": -106, "1000 K": -311}, "vibrational_entropy_J_per_K_mol_atoms": {"50 K": 1.7, "100 K": 7.2, "200 K": 18.1, "298 K": 26.5, "600 K": 42.8, "1000 K": 55.3}, "isochoric_heat_capacity_J_per_K_mol_atoms": {"50 K": 4.3, "100 K": 11.9, "200 K": 19.4, "298 K": 22.1, "600 K": 24.2, "1000 K": 24.7}, "isochoric_specific_heat_at_298_K_J_per_g_K": 0.447, "mean_on_site_force_constant_N_per_m": {"Mg": 85, "Ni": 153, "P": 278}, "rms_displacement_along_one_axis_at_298_K_Å": {"Mg": 0.087, "Ni": 0.08, "P": 0.065}, "rms_displacement_along_one_axis_at_0_K_Å": {"Mg": 0.056, "Ni": 0.043, "P": 0.042}}, "ground_state": {"method": "r²SCAN", "program": "dft", "energy_above_hull_meV_per_atom": 0, "magnetic_order": "none"}, "notes_on_the_results": {"notes": ["The zone's boundary is listed only where a wave doubles the cell. The softest mode there has 90% of its kinetic energy on Ni, and moves the atoms mostly across the wavevector. Ni moves furthest.", "It's calculated as a metal, without LO–TO splitting, so if the real crystal has a gap, the top of each band of modes may be too low.", "The remaining notes are on the crystal's structure and ground state.", "The ground state's bands, in r²SCAN, touch or overlap only slightly, and that functional can close a real gap."]}, "run_times": {"this_property": ["r²SCAN single point (29 atoms, 128 k-points): 57 s on 4 vCPUs (Intel Xeon).", "r²SCAN single point, 25 runs: from 78 s (29 atoms, 128 k-points) to 9.2 min (58 atoms, 64 k-points) on 16 vCPUs (Intel Xeon), summing to 94 min.", "phonopy, phonon spectrum and thermal properties from given force constants (29 atoms): 2 s on 4 vCPUs (Intel Xeon).", "phonopy, phonon density of states from given force constants (29 atoms): 2 s on 4 vCPUs (Intel Xeon).", "phonopy, phonon dispersion from given force constants (29 atoms): 2 s on 4 vCPUs (Intel Xeon).", "Together these used 25 vCPU-hours."]}}